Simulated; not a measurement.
{"series": "surface segregation, as the top layers change (dopant: Sn; crystal: Si; face: (001)-2×1; cover: none)", "what_changes": "the top layers", "about": "These values are gathered from the members' own records, and the series may have further members that aren't given here. A pair of members is compared in the methods that have both. The methods disagree on it if two put it in opposite orders, each by more than any stated margin, and it's otherwise too close to tell if one is within that margin. Signs are counted likewise. A percentage is null where the mean size is within the margin. Agreement between methods doesn't show that they're right.", "quantities": [{"quantity": "the segregation energy from a deep layer to the lowest site in the outermost layer of the atoms that it replaces, with any cover left in place, in eV", "methods_and_checks": ["Plane-wave PAW DFT on slabs in the DFT code, with no zero-point terms. The structures were relaxed with r²SCAN+rVV10, and any other method is a single point on those. This sort of step missed our check against measurements. Against 6 measured segregation enthalpies on Si(001) and Ge(001), r²SCAN+rVV10 was off by 0.29 eV on average (53% of their mean size), and too low in 4. On the same structures the error was 0.30 eV (53%) in HSE06-D3(BJ), 0.26 eV (47%) in rev-vdW-DF2, 0.28 eV (51%) in RPBE. Of 9 differences over 0.3 eV between those cases, r²SCAN+rVV10 had the right sign in 8, and was off by 0.39 eV (72%) on average. The references are all one laboratory's, from growth that may not have reached equilibrium, and no compound was checked. RPBE has no dispersion term, so can put a state that dispersion binds, as it does a large adsorbed molecule, far too high. The methods' agreement is therefore also counted without it. "], "members": [{"member": "the crystal's own", "r²SCAN+rVV10": -0.99, "HSE06-D3(BJ)": -0.91, "rev-vdW-DF2": -1.08, "RPBE": -1.1}, {"member": "with its top layer of As, where the dopant replaces only Si, whose outermost layer is the buried second one", "note": "Its own record lists a doubt.", "r²SCAN+rVV10": -0.5, "HSE06-D3(BJ)": -0.47, "rev-vdW-DF2": -0.51, "RPBE": -0.51, "ωB97M-V": -0.44}, {"member": "with its top layer of Ge, where the dopant replaces only Si, whose outermost layer is the buried second one", "r²SCAN+rVV10": -0.37, "HSE06-D3(BJ)": -0.34, "rev-vdW-DF2": -0.44, "RPBE": -0.42}, {"member": "with its top layer of Sb, where the dopant replaces only Si, whose outermost layer is the buried second one", "note": "Its own record lists a doubt.", "r²SCAN+rVV10": -0.35, "HSE06-D3(BJ)": -0.33, "rev-vdW-DF2": -0.36, "RPBE": -0.35, "ωB97M-V": -0.31}, {"member": "with its top two layers of Ge, where the dopant replaces only Si, whose outermost layer is the buried third one", "r²SCAN+rVV10": -0.31, "HSE06-D3(BJ)": -0.19, "rev-vdW-DF2": -0.37, "RPBE": -0.35}], "agreement": {"margin": 0.03, "all methods but RPBE": {"on_each_member's_sign": {"agree": 5, "disagree": 0}, "on_each_pair's_order": {"agree": 8, "disagree": 0, "too_close_to_tell": 2}}, "all methods": {"on_each_member's_sign": {"agree": 5, "disagree": 0}, "on_each_pair's_order": {"agree": 8, "disagree": 0, "too_close_to_tell": 2}}, "HSE06-D3(BJ) against r²SCAN+rVV10": {"on_each_member's_sign": {"agree": 5, "disagree": 0}, "on_each_pair's_order": {"agree": 9, "disagree": 0, "too_close_to_tell": 1}, "mean_difference": 0.056, "mean_absolute_difference_as_percent_of_the_mean_size": 11.1, "mean_absolute_difference_in_changes_between_members_as_percent_of_their_mean_size": 16.6}, "rev-vdW-DF2 against r²SCAN+rVV10": {"on_each_member's_sign": {"agree": 5, "disagree": 0}, "on_each_pair's_order": {"agree": 8, "disagree": 0, "too_close_to_tell": 2}, "mean_difference": -0.048, "mean_absolute_difference_as_percent_of_the_mean_size": 9.5, "mean_absolute_difference_in_changes_between_members_as_percent_of_their_mean_size": 14.6}, "ωB97M-V against r²SCAN+rVV10": {"on_each_member's_sign": {"agree": 2, "disagree": 0}, "on_each_pair's_order": {"agree": 1, "disagree": 0}, "mean_difference": 0.05, "mean_absolute_difference_as_percent_of_the_mean_size": 11.8, "mean_absolute_difference_in_changes_between_members_as_percent_of_their_mean_size": 13.3}, "RPBE against r²SCAN+rVV10": {"on_each_member's_sign": {"agree": 5, "disagree": 0}, "on_each_pair's_order": {"agree": 8, "disagree": 0, "too_close_to_tell": 2}, "mean_difference": -0.042, "mean_absolute_difference_as_percent_of_the_mean_size": 8.3, "mean_absolute_difference_in_changes_between_members_as_percent_of_their_mean_size": 17.2}}}, {"quantity": "the segregation energy from a deep layer to the lowest site in the second outermost layer of the atoms that it replaces, with any cover left in place, in eV", "methods_and_checks": ["Plane-wave PAW DFT on slabs in the DFT code, with no zero-point terms. The structures were relaxed with r²SCAN+rVV10, and any other method is a single point on those. This sort of step missed our check against measurements. Against 6 measured segregation enthalpies on Si(001) and Ge(001), r²SCAN+rVV10 was off by 0.29 eV on average (53% of their mean size), and too low in 4. On the same structures the error was 0.30 eV (53%) in HSE06-D3(BJ), 0.26 eV (47%) in rev-vdW-DF2, 0.28 eV (51%) in RPBE. Of 9 differences over 0.3 eV between those cases, r²SCAN+rVV10 had the right sign in 8, and was off by 0.39 eV (72%) on average. The references are all one laboratory's, from growth that may not have reached equilibrium, and no compound was checked. RPBE has no dispersion term, so can put a state that dispersion binds, as it does a large adsorbed molecule, far too high. The methods' agreement is therefore also counted without it. "], "members": [{"member": "the crystal's own", "r²SCAN+rVV10": -0.3, "HSE06-D3(BJ)": -0.26, "rev-vdW-DF2": -0.34, "RPBE": -0.34}, {"member": "with its top layer of As, where the dopant replaces only Si, whose outermost layer is the buried second one", "note": "Its own record lists a doubt.", "r²SCAN+rVV10": -0.4, "HSE06-D3(BJ)": -0.39, "rev-vdW-DF2": -0.38, "RPBE": -0.38, "ωB97M-V": -0.41}, {"member": "with its top layer of Ge, where the dopant replaces only Si, whose outermost layer is the buried second one", "r²SCAN+rVV10": -0.27, "HSE06-D3(BJ)": -0.25, "rev-vdW-DF2": -0.26, "RPBE": -0.27}, {"member": "with its top layer of Sb, where the dopant replaces only Si, whose outermost layer is the buried second one", "note": "Its own record lists a doubt.", "r²SCAN+rVV10": -0.3, "HSE06-D3(BJ)": -0.3, "rev-vdW-DF2": -0.28, "RPBE": -0.28, "ωB97M-V": -0.31}, {"member": "with its top two layers of Ge, where the dopant replaces only Si, whose outermost layer is the buried third one", "r²SCAN+rVV10": -0.17, "HSE06-D3(BJ)": -0.16, "rev-vdW-DF2": -0.16, "RPBE": -0.17}], "agreement": {"margin": 0.03, "all methods but RPBE": {"on_each_member's_sign": {"agree": 5, "disagree": 0}, "on_each_pair's_order": {"agree": 7, "disagree": 1, "too_close_to_tell": 2}}, "all methods": {"on_each_member's_sign": {"agree": 5, "disagree": 0}, "on_each_pair's_order": {"agree": 7, "disagree": 1, "too_close_to_tell": 2}}, "HSE06-D3(BJ) against r²SCAN+rVV10": {"on_each_member's_sign": {"agree": 5, "disagree": 0}, "on_each_pair's_order": {"agree": 7, "disagree": 0, "too_close_to_tell": 3}, "mean_difference": 0.016, "mean_absolute_difference_as_percent_of_the_mean_size": 5.6, "mean_absolute_difference_in_changes_between_members_as_percent_of_their_mean_size": 18.4}, "rev-vdW-DF2 against r²SCAN+rVV10": {"on_each_member's_sign": {"agree": 5, "disagree": 0}, "on_each_pair's_order": {"agree": 7, "disagree": 0, "too_close_to_tell": 3}, "mean_difference": 0.004, "mean_absolute_difference_as_percent_of_the_mean_size": 6.9, "mean_absolute_difference_in_changes_between_members_as_percent_of_their_mean_size": 26.5}, "ωB97M-V against r²SCAN+rVV10": {"on_each_member's_sign": {"agree": 2, "disagree": 0}, "on_each_pair's_order": {"agree": 1, "disagree": 0}, "mean_difference": -0.01, "mean_absolute_difference_as_percent_of_the_mean_size": 2.9, "mean_absolute_difference_in_changes_between_members_as_percent_of_their_mean_size": 0.0}, "RPBE against r²SCAN+rVV10": {"on_each_member's_sign": {"agree": 5, "disagree": 0}, "on_each_pair's_order": {"agree": 7, "disagree": 0, "too_close_to_tell": 3}, "mean_difference": 0.0, "mean_absolute_difference_as_percent_of_the_mean_size": 5.6, "mean_absolute_difference_in_changes_between_members_as_percent_of_their_mean_size": 28.6}}}]}